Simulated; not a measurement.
{"formula": "RuTa3Se8", "space_group": "Imm2", "property": "orbital make-up of the electronic states", "method": {"name": "r²SCAN+rVV10, with Löwdin's projections of the states", "program": "our DFT code", "known_error": "In our tests on 61 crystals, our DFT code and VASP agreed within 0.05 eV on a centre and 1 point on a share nine times in ten, but another choice of orbitals often changes a share by 10 to 60% of itself, and typically moves a centre by 0.1 eV, or by 0.3 for an early metal's d and 0.7 for a metal's p."}, "notes": ["Our DFT code projects the states on free atoms' orbitals, made orthogonal by Löwdin's method, and our own script averages over energy, so counts and shares are approximate.", "A shell's centre is the mean energy of the middle 80% of its filled states, over all its element's atoms, and its marks are the means around their 10% and 90% points. Its count includes its share of the bonds, so a formally empty shell has one too.", "Energies are from the Fermi level, and states are counted down to −12 eV, or −17 for Ta 5d and Se 4p. A shell may have gaps between its marks, so its centre is a mean and needn't be a level. Weight in a distant band can pull a mark far out, and the centre too.", "Densities of states are of both spins, and are converged to about 5%, except beside narrow peaks and in dips. Those at the Fermi level are averaged over about 0.1 eV, so beside a steep edge they take in its tail.", "The rest of the states lies in shells that aren't named, such as most elements' outer s, or in no orbital, as between the atoms. Most metals' empty p shells aren't projected on, so their neighbours' counts and shares take in part of that weight.", "These states are calculated without spin–orbit coupling, which would split Se 4p and Ta 5d.", "The remaining notes are on the crystal's structure and ground state.", "The magnetic orders were compared without spin–orbit coupling, which is strong on Ta, and can change which is lowest.", "r²SCAN+rVV10 can give a metal moments that are too large, or that the real one lacks, and can choose the wrong order."], "values": {"filled_shells": {"Ru 4d": {"electrons_per_atom": 7.0, "centre_eV": -3.23, "lower_mark_eV": -5.6, "upper_mark_eV": -1.0}, "Ta 5d": {"electrons_per_atom": 3.9, "centre_eV": null, "lower_mark_eV": null, "upper_mark_eV": -0.7}, "Se 4p": {"electrons_per_atom": 4.3, "centre_eV": -3.59, "lower_mark_eV": -5.9, "upper_mark_eV": -1.5}}, "states_at_the_fermi_level_per_eV_per_atom": 0.3, "mean_states_per_eV_per_atom_in_ranges_from_the_fermi_level": {"−1.5 to 0 eV": 0.37, "−0.3 to 0 eV": 0.17, "0 to 0.3 eV": 0.44, "0 to 1.5 eV": 0.37}, "shares_at_the_fermi_level_percent": {"Ta 5d": 52, "Se 4p": 26, "Ru 4d": 17, "the rest": 5}, "states_at_the_fermi_level_per_eV_per_atom_of_its_element": {"Ru 4d": 0.61, "Ta 5d": 0.62, "Se 4p": 0.12}}, "structure": {"cell": {"a": 3.459, "b": 25.609, "c": 5.857}, "sites": [["Ru", "2a", 0, 0, 0], ["Ta", "2b", 0, 0.5, 0.0115], ["Ta", "4d", 0, 0.2503, 0.993], ["Se", "4d", 0, 0.0647, 0.6769], ["Se", "4d", 0, 0.1842, 0.3269], ["Se", "4d", 0, 0.3148, 0.3286], ["Se", "4d", 0, 0.4394, 0.663]], "relaxed_in": "r²SCAN+rVV10", "starting_structure": "a calculated one, made by putting other elements into a structure from the Materials Project or the Crystallography Open Database and relaxing it with the learned potential PET-OMat"}, "ground_state": {"method": "r²SCAN+rVV10", "program": "our DFT code", "energy_above_hull_meV_per_atom": 24, "magnetic_order": "antiferromagnetic"}, "notes_on_the_results": {"notes": ["Part of Ta 5d lies far down, among the s bands, which pull its lower mark down to −9.1 eV, and can pull its centre too, which comes out at −3.27 eV, so neither is given as a value.", "Within 1.5 eV of the Fermi level the density of states, per eV and atom and averaged over about 0.1 eV, is highest (0.83) at the lower end of that range. Within 1.5 eV of the Fermi level it is lowest (0.14) at +0.65 eV.", "The remaining notes are on the crystal's structure and ground state.", "Spin–orbit coupling takes the ground state's density of states at the Fermi level from 0.30 to 0.21 per eV per atom."]}, "run_times": {"this_property": ["Our DFT code, r²SCAN+rVV10 single point with density of states (24 atoms, 300 k-points, 2,166-point k-mesh for the density of states, spin-polarised): 22 min on 16 vCPUs (AMD EPYC)."]}}